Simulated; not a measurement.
{"formula": "Rb2NpI2Cl4", "space_group": "I4/mmm", "property": "electric field gradients and quadrupole couplings", "method": {"name": "r²SCAN+U (U = 1 eV on Np)", "program": "dft", "known_error": "In our tests on 74 crystals, none a known magnet or with a U, 83 quadrupole couplings lay typically 10% from the measured ones, but small ones can be far off, and in four salts with nearly degenerate d orbitals Fe's Mössbauer splittings were mostly 1.6 to 3 times too large."}, "notes": ["The gradients are for atoms at rest. Vzz is the tensor's principal value of largest size. A coupling is the size of eQVzz/h, for the isotope's tabulated quadrupole moment Q (Stone, IAEA, INDC(NDS)-0833, 2021).", "Spin–orbit coupling is left out, which can move the gradients at and beside Np and I. In our tests it moved some heavy elements' by next to nothing, and Bi's in Bi₂Se₃ by over half.", "The gradients are those of the magnetic state, whose order, uneven filling of the orbitals or slight distortion can give a site a gradient or an asymmetry that the structure's symmetry forbids. Where it makes a site's atoms differ, the largest is given. An NQR line leaves out the hyperfine field of that order, which would split it.", "The remaining notes are on the crystal's structure and ground state.", "The ground state's moments on neptunium are the spins alone, without the orbital moments that spin–orbit coupling brings. The real moments on neptunium, and their order, may be quite different, or they may vanish.", "With spin–orbit coupling a gap in r²SCAN+U is usually too narrow, so it needn't be nearer the real one than the gap without.", "r²SCAN+U can choose the wrong magnetic order, or give one to a crystal that really has none."], "caution": "The crystal's structure or ground state is in some doubt; see the notes after the results.", "structure": {"cell": {"a": 7.704, "c": 11.359}, "sites": [["Rb", "4d", 0, 0.5, 0.25], ["Np", "2a", 0, 0, 0], ["I", "4e", 0, 0, 0.2662], ["Cl", "8h", 0.238, 0.238, 0]], "relaxed_in": "r²SCAN+U (U = 1 eV on Np)", "starting_structure": "a calculated one from the Alexandria database"}, "values": {"sites": {"Rb": {"Vzz_1e21_V_per_m2": 1.28, "asymmetry": 0.0, "isotope": "87Rb", "quadrupole_coupling_size_MHz": 4.13, "highest_NQR_line_MHz": 2.07}, "Np": {"Vzz_1e21_V_per_m2": null}, "I": {"Vzz_1e21_V_per_m2": 12.3, "asymmetry": 0.0, "isotope": "127I", "quadrupole_coupling_size_MHz": 205, "highest_NQR_line_MHz": 61.4}, "Cl": {"Vzz_1e21_V_per_m2": 2.88, "asymmetry": 0.28, "Vzz_axis": "at right angles to c (towards a neighbouring Np)", "isotope": "35Cl", "quadrupole_coupling_size_MHz": 5.69, "highest_NQR_line_MHz": 2.88}}}, "ground_state": {"method": "r²SCAN+U", "program": "dft", "energy_above_hull_meV_per_atom": 51, "magnetic_order": "antiferromagnetic"}, "notes_on_the_results": {"notes": ["In 10²¹ V/m², Vzz comes out as +28.8 (asymmetry 0.00) at Np. That isn't given as a value, since the f shell may be partly filled, and this calculation can't be relied on for which of its orbitals are filled.", "By Löwdin's projections, Cl's p orbital along the axis of Vzz holds 1.74 electrons, and the two across it 1.85 each on average. These counts move charge from anions to cations, so they compare only between sites with like neighbours, and to about 0.03 electron. In our tests an imbalance of under 0.2 electron followed the gradient poorly.", "The remaining notes are on the crystal's structure and ground state.", "The spins lie 7.7 Å or more apart and hardly couple, so they would be paramagnetic at all but the lowest temperatures.", "The electrons with a U may settle in several states, and this is the lowest that a search found in this cell."]}, "run_times": {"this_property": ["r²SCAN+U single point with electric field gradients (18 atoms, 64 k-points, spin-polarised): 24 s on 16 vCPUs (Intel Xeon).", "r²SCAN+U single point (18 atoms, 64 k-points, spin-polarised): 35 s on 16 vCPUs (Intel Xeon).", "Together these used 16 vCPU-minutes."]}}